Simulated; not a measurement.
{"formula": "Y2RuRh", "space_group": "Fm-3m", "property": "relaxed structure and formation energy", "method": {"name": "r²SCAN", "program": "dft", "known_error": "On alloys and other crystals with few anions or none in our tests, it missed measured formation enthalpies by 0.05 eV per atom and volumes by 1.5% on average. Its competing phases and elements may have used any of our builds. Put on one zero, their energies agreed within 0.13 meV per atom in nine of ten, but about one magnetic run in fifty ended in another state."}, "notes": ["A learned potential took the relaxation's first steps, and DFT finished it. No distortion of lower symmetry was looked for, except any that an order of spins or orbitals brings, so the crystal may be unstable against one.", "The hull is built from a list of measured and predicted phases of these elements, in the same method. Most of those were relaxed by a learned potential and then loosely by DFT, which in a few left the potential's cell as it was.", "In our tests the cohesive energies of 22 transition metals missed by 0.4 eV per atom on average, and a compound carries its elements' errors in proportion.", "The states at the Fermi level are averaged over about 0.1 eV.", "The formation energy is relative to hcp Y (ferromagnetic in r²SCAN, unlike the real metal; the moments lower that metal by about 40 meV per Y atom), hcp Ru and fcc Rh.", "Our list of phases has no other structure of this formula, so none was compared.", "The relaxed crystal is itself among the listed phases, one from the Materials Project."], "values": {"formation_energy_eV_per_atom": -0.602, "energy_above_hull_meV_per_atom": 9, "cohesive_energy_eV_per_atom": 5.6, "band_gap_eV": 0.0, "states_at_fermi_level_per_eV_per_atom": 0.48, "unenhanced_sommerfeld_coefficient_mJ_per_K2_per_mol_of_atoms": 1.13, "density_g_per_cm3": 8.06, "volume_Å3_per_atom": 19.68, "magnetic_order": "none", "dimensions_of_bonding": 3, "is_polar": false, "nearest_neighbours_Å": {"Y–Rh": 2.95, "Y–Ru": 2.95}, "neighbours": {"Y": "4 Ru at 2.95 Å, 4 Rh at 2.95 Å and 6 Y at 3.40 Å", "Ru": "8 Y at 2.95 Å and 6 Rh at 3.40 Å", "Rh": "8 Y at 2.95 Å and 6 Ru at 3.40 Å"}, "lowest_mixture_of_other_formulas": [{"formula": "Y3RuRh2", "space_group": "Cmmm", "share_of_atoms": 0.75, "formation_energy_eV_per_atom": -0.706, "structure_is_from": "Alexandria"}, {"formula": "Y3Ru2", "space_group": "I4/mmm", "share_of_atoms": 0.156, "formation_energy_eV_per_atom": -0.331, "structure_is_by_analogy": true}, {"formula": "YRu2", "space_group": "P6_3/mmc", "share_of_atoms": 0.094, "formation_energy_eV_per_atom": -0.314, "structure_is_from": "the Materials Project"}], "energy_above_that_mixture_meV_per_atom": 9}, "structure": {"cell": {"a": 6.803}, "sites": [["Y", "8c", 0.25, 0.25, 0.25], ["Ru", "4a", 0, 0, 0], ["Rh", "4b", 0.5, 0.5, 0.5]], "relaxed_in": "r²SCAN", "before_relaxation": {"source": "a calculated one from the Open Quantum Materials Database", "space_group": "Fm-3m", "cell": {"a": 6.835}, "sites": [["Y", "8c", 0.25, 0.25, 0.25], ["Ru", "4a", 0, 0, 0], ["Rh", "4b", 0.5, 0.5, 0.5]]}}, "notes_on_the_results": {"notes": ["No lower state came from starting with parallel or opposed spins."]}, "run_times": {"relaxation_and_ground_state": ["The learned potential PET-MAD, first guess at the structure, which DFT may not use (4 atoms): 10 s on 4 vCPUs (AMD EPYC).", "r²SCAN single point, 8 runs: from 5 s (4 atoms, 432 k-points, light settings) to 15 s (8 atoms, 256 k-points, spin-polarised, light settings) on 4 vCPUs (Intel Xeon), summing to 70 s.", "r²SCAN relaxation, 2 runs (4 atoms, 4 steps): 10 s (8×8×8 k-mesh) and 12 s (14×14×14 k-mesh) on 4 vCPUs (Intel Xeon).", "r²SCAN single point with band energies (4 atoms, 8×8×8 k-mesh, bands at 108 k-points): 7 s on 4 vCPUs (Intel Xeon).", "Together these used 7.3 vCPU-minutes."]}}